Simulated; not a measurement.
{"formula": "Sr2CdAs2", "space_group": "Cmc2_1", "property": "large polarons", "method": {"name": "r²SCAN+rVV10, by Fröhlich's model and Feynman's solution of it, from the band masses, the Born charges and the vibrations at Γ, with the response to a field in r²SCAN", "program": "dft", "known_error": "In our tests on six simple semiconductors and halides, the electrons' coupling lay within 20% of the value that follows from measurements in five (listed by Devreese, arXiv:cond-mat/0004497) and was half of it in CuCl (whose measured phonon we took from memory), and holes, edges of d or f bands and compounds of Pb, Bi or Po weren't tested."}, "notes": ["Spin–orbit coupling is left out. Where an edge is made of the levels of As, other than s levels, it can change that carrier's mass severalfold, and the other values change with the mass.", "Masses are in electron masses, at the polar phonons' energy from each band edge, and α is the Fröhlich coupling. The model leaves out short-range forces, which can trap a carrier whatever its α."], "caution": "Some of these results are doubtful; see the notes after them.", "structure": {"cell": {"a": 4.446, "b": 16.887, "c": 7.595}, "sites": [["Sr", "4a", 0, 0.0344, 0], ["Sr", "4a", 0, 0.203, 0.3416], ["Cd", "4a", 0, 0.4044, 0.1565], ["As", "4a", 0, 0.1752, 0.7485], ["As", "4a", 0, 0.437, 0.7938]], "relaxed_in": "r²SCAN+rVV10", "starting_structure": "a measured one from the Crystallography Open Database"}, "values": {"electron_frohlich_coupling": 0.428, "electron_polaron_binding_meV": 10, "electron_polaron_mass_m_e": 0.14, "hole_frohlich_coupling": 0.779, "hole_polaron_binding_meV": 18, "hole_polaron_mass_m_e": 0.39, "mean_longitudinal_polar_phonon_meV": 23}, "ground_state": {"method": "r²SCAN+rVV10", "program": "dft", "energy_above_hull_meV_per_atom": 0, "magnetic_order": "none"}, "notes_on_the_results": {"notes": ["ε∞ is 8.82 and ε₀ is 15.4, and 1/ε∞ − 1/ε₀, as a mean over directions, is 0.0484. The longitudinal polar modes that screen most lie between 21 and 26 meV.", "Electrons, at Γ: the conductivity mass is 0.13, and α uses ⟨√m⟩² = 0.13. Summed over the polar modes, α is 0.43, and with a mean phonon of 23 meV the length √(ħ/2mω) is 35.1 Å. The polaron is bound by 10.0 meV, and its mass is 0.14.", "Holes, at Γ: the conductivity mass is 0.33, and α uses ⟨√m⟩² = 0.42. Summed over the polar modes, α is 0.78, and with a mean phonon of 23 meV the length √(ħ/2mω) is 19.8 Å. The polaron is bound by 18.1 meV, and its mass is 0.39. With the band's anisotropy, the coupling is taken to add to the polaron's mass as α = 1.06 would in a round band. By direction and band, the masses run from about 0.13 to 1.2 or more, so one mass stands for them only roughly.", "With so narrow a calculated gap, ε∞ and a light band's mass can be far off, and the polarons' values with them.", "The remaining notes are on the crystal's structure and ground state.", "At its size, the gap in r²SCAN+rVV10 is typically 20 to 40% too narrow, by our tests, and can be under half the real one."]}, "run_times": {"this_property": ["r²SCAN+rVV10 finite-difference Γ-point phonons with their ground state (10 atoms, 80 k-points): 89 s on 16 vCPUs (AMD EPYC).", "r²SCAN DFPT permittivity and Born charges with their ground state (10 atoms, 80 k-points, 640-point k-mesh for the density and further k-points of its own for the field's response): 2.4 min on 16 vCPUs (AMD EPYC).", "r²SCAN+rVV10 single point with band energies (10 atoms, 80 k-points, bands at 56 k-points): 14 s on 16 vCPUs (AMD EPYC).", "Together these used 66 vCPU-minutes."]}}